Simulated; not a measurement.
{"formula": "TeSe2", "space_group": "P-3m1", "property": "electric field gradients and quadrupole couplings", "method": {"name": "r²SCAN+rVV10", "program": "dft", "known_error": "In our tests on 74 crystals, 83 quadrupole couplings of various elements lay typically 10% from the measured ones, and within 25% four times in five, though small ones can be far off."}, "notes": ["The gradients are for atoms at rest. Vzz is the tensor's principal value of largest size.", "Spin–orbit coupling is left out, which can move the gradients at and beside Te. In our tests it moved some heavy elements' by next to nothing, and Bi's in Bi₂Se₃ by over half.", "The remaining notes are on the crystal's structure and ground state.", "With spin–orbit coupling a gap in r²SCAN+rVV10 is usually too narrow, so it needn't be nearer the real one than the gap without."], "caution": "The crystal's structure or ground state is in some doubt; see the notes after the results.", "structure": {"cell": {"a": 3.944, "c": 6.107}, "sites": [["Te", "1a", 0, 0, 0], ["Se", "2d", "1/3", "2/3", 0.2727]], "relaxed_in": "r²SCAN+rVV10", "starting_structure": "a calculated one from the Alexandria database"}, "values": {"sites": {"Te": {"Vzz_1e21_V_per_m2": 2.52, "asymmetry": 0.0}, "Se": {"Vzz_1e21_V_per_m2": 2.35, "asymmetry": 0.0, "Vzz_axis": "along c"}}}, "ground_state": {"method": "r²SCAN+rVV10", "program": "dft", "energy_above_hull_meV_per_atom": 12, "magnetic_order": "none"}, "notes_on_the_results": {"notes": ["By Löwdin's projections, Se's p orbital along the axis of Vzz holds 1.46 electrons, and the two across it 1.46 each on average. These counts move charge from anions to cations, so they compare only between sites with like neighbours, and to about 0.03 electron. In our tests an imbalance of under 0.2 electron followed the gradient poorly.", "The remaining notes are on the crystal's structure and ground state.", "The crystal lies 12 meV per atom above another structure of this formula, one from the Materials Project in space group C2, whose strongest bonds, judged by their lengths, form chains.", "In r²SCAN+rVV10, a gap as narrow as this crystal's is often half the real one, or less."]}, "run_times": {"this_property": ["r²SCAN+rVV10 single point with electric field gradients (3 atoms, 450 k-points): 7 s on 4 vCPUs (AMD EPYC).", "r²SCAN+rVV10 single point (3 atoms, 450 k-points): 8 s on 4 vCPUs (AMD EPYC).", "Together these used 60 vCPU-seconds."]}}